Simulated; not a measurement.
{"formula": "Na2CdOTe", "space_group": "P4/mmm", "property": "refractive index and optical absorption", "method": {"name": "r²SCAN by independent particles, moved to HSE06's gap, without excitons, local fields, phonons or spin–orbit coupling", "program": "dft"}, "notes": ["Optical spectrum by independent particles, in the DFT code with r²SCAN, without excitons, local fields, phonons or spin–orbit coupling. Every transition is moved up by 0.39 eV, which makes the least direct gap 0.53 eV, as in HSE06. That is also its band gap.", "The remaining notes are on the crystal's structure and ground state.", "The ground state's two gaps alone don't show whether spin–orbit coupling has inverted the bands.", "The gap of an oxide of Zn, Cd, In or tetravalent Sn in r²SCAN is often half the real one."], "caution": "Some of these results are doubtful; see the notes after them.", "values": {"refractive_index_at_589_nm": null, "onset_of_direct_absorption_at_1_per_μm_eV": null}, "structure": {"cell": {"a": 4.654, "c": 4.461}, "sites": [["Na", "2e", 0, 0.5, 0.5], ["Cd", "1a", 0, 0, 0], ["O", "1b", 0, 0, 0.5], ["Te", "1c", 0.5, 0.5, 0]], "relaxed_in": "r²SCAN", "starting_structure": "a calculated one from the Alexandria database"}, "ground_state": {"method": "r²SCAN", "program": "dft", "energy_above_hull_meV_per_atom": 39, "magnetic_order": "none"}, "notes_on_the_results": {"notes": ["The unshifted direct gap is under 0.15 eV. The dipoles grow as one over that gap, and a shift doesn't shrink them, so the absorption near the edge can be far too high. So none of the figures in these notes is given as a value.", "The transition across r²SCAN's least direct gap, at M, is forbidden or nearly so: its Kane energy 2|p|²/m is under 0.01 eV. The first one at that point whose mean Kane energy is 1 eV or more lies 0.93 eV higher.", "Averaged over polarisations, absorption reaches 1 per μm (10⁴ cm⁻¹) at 1.24 eV, which is 0.71 eV above the band gap of 0.53 eV, and 10 per μm at 2.12 eV. At 589 nm (2.10 eV) it is 9.9 per μm. Direct absorption that is under 1 per μm, but can still matter in a thick piece, begins at the least direct gap of 0.53 eV.", "Some polarisation reaches 1 per μm at 1.23 eV, and at 1.56 eV all of them do, a spread of 0.32 eV. By axis, it is first reached at 1.23 eV across c and 1.56 eV along c.", "Up to 8 eV, the mean ε₂, smoothed by 0.1 eV, has peaks of 9.2 at 4.4 eV and 7.5 at 6.2 eV.", "With the ions held, the mean permittivity is 6.93 in the static limit, for a long-wave index of 2.63 and a birefringence of 0.360. At 589 nm the mean refractive index is 2.76 (2.88 across c and 2.54 along c), with a birefringence of 0.332. That photon's energy lies above the direct gap, so the index there is the real part of a complex one, and can change fast with the wavelength. The mean index doesn't rise from 656 nm to 486, where it is 2.80 and 2.74, so it has no Abbe number.", "Sunlight (AM1.5G) offers 66.0 mA/cm² above the band gap of 0.53 eV, of which a film 500 nm thick on a mirror, with no reflection at its front, absorbs 41.4. With only the radiative loss of a perfect absorber with that gap, the film's efficiency would be 9.7%.", "The shift exceeds the gap that it corrects, so the strength of the absorption near the edge is uncertain. If p, d or f levels of Te form a band edge, spin–orbit coupling mixes them, which can brighten a weak or forbidden transition, though not one that parity forbids, and can shrink the spread between polarisations."], "on_the_method": {"known_error": "Our tests don't cover a spectrum that fails its checks."}}, "run_times": {"this_property": ["HSE06 single point with band energies, 2 runs (5 atoms, 192 k-points): 14 s (bands at 5 k-points) and 21 s (bands at 1 k-point) on 16 vCPUs (Intel Xeon).", "r²SCAN single point with independent-particle optics (5 atoms, 320 k-points, 80-point k-mesh for the optics, 50 bands, k·p interpolation between the k-points): 17 s on 4 vCPUs (Intel Xeon).", "r²SCAN single point with independent-particle optics (5 atoms, 320 k-points, 1 k-point for the optics, 7 empty bands): 6 s on 4 vCPUs (Intel Xeon).", "Together these used 11 vCPU-minutes."]}}